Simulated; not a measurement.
{"formula": "Na5OsO6", "space_group": "C2/m", "property": "a calculation that gave no result", "of": {"calculation": "magnetocrystalline anisotropy", "settings": {"functional": "r2SCAN", "self-consistent": false}}, "method": {"name": "magnetocrystalline anisotropy, for the crystal as relaxed in r²SCAN", "program": "dft"}, "notes": ["The remaining notes are on the crystal's structure and ground state.", "The magnetic orders were compared without spin–orbit coupling, which is strong on Os, and can change which is lowest.", "r²SCAN can choose the wrong magnetic order, or give one to a crystal that really has none."], "caution": "The crystal's structure or ground state is in some doubt; see the notes after the results.", "structure": {"cell": {"a": 5.637, "b": 9.681, "c": 5.546, "beta": 110.55}, "sites": [["Na", "2a", 0, 0, 0], ["Na", "4g", 0, 0.3234, 0], ["Na", "4h", 0, 0.1676, 0.5], ["Os", "2d", 0, 0.5, 0.5], ["O", "4i", 0.2998, 0, 0.7033], ["O", "8j", 0.2116, 0.3595, 0.717]], "relaxed_in": "r²SCAN", "starting_structure": "a calculated one from the Materials Project"}, "ground_state": {"method": "r²SCAN", "program": "dft", "energy_above_hull_meV_per_atom": 0, "magnetic_order": "antiferromagnetic"}, "notes_on_the_results": {"notes": ["The anisotropy is not settled, since second variation couldn't be solved, and self-consistent runs alone aren't made for an order of so low a symmetry. The finest k-mesh has 75 points, with a smearing of 0.05 eV.", "The remaining notes are on the crystal's structure and ground state.", "Without a U, the gap in r²SCAN of a compound with moments on an open d shell can be several times too narrow."]}, "run_times": {"this_calculation": ["r²SCAN single point with force-theorem magnetic anisotropy, stopped by an error (24 atoms, 75 k-points, spin-polarised): 42 s on 16 vCPUs (AMD EPYC).", "r²SCAN single point (24 atoms, 75 k-points, spin-polarised): 25 s on 16 vCPUs (AMD EPYC).", "pymatgen, Ewald sums of magnetic dipoles: 1 s on 4 vCPUs (AMD EPYC).", "Together these used 18 vCPU-minutes."]}}